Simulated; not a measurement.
{"formula": "CeAgCl6", "space_group": "C2/m", "property": "effective masses", "method": {"name": "r²SCAN+rVV10 without spin–orbit coupling or phonons, as the bare bands' conductivity masses, averaged over each edge's carriers at 300 K", "program": "The DFT code and BoltzTraP2 26.3.1"}, "notes": ["A carrier's mass is the harmonic mean over directions.", "The distance to the next band is the least at one k-point, among the states within 0.1 eV of the edge.", "The moments are held in their order, which a real crystal may have lost at 300 K. Another order, even of nearly the same energy, can halve or double a heavy mass.", "Values are capped at 50 mₑ. A heavier mass is only rough, and the interpolation's noise can make it far too light.", "The remaining notes are on the crystal's structure and ground state.", "Without a U, the gap in r²SCAN+rVV10 of a compound with moments on an open d shell can be several times too narrow.", "r²SCAN+rVV10 can choose the wrong magnetic order, or give one to a crystal that really has none."], "caution": "Some of these results are doubtful; see the notes after them.", "values": {"electron_mass_mₑ": 5.9, "electron_masses_by_direction_mₑ": {"at 7° from the normal to the ab plane": 3.6, "along b": 5.2, "at 7° from a": 22}, "electron_density_of_states_mass_mₑ": 7.1, "effective_density_of_conduction_states_at_300_K_per_cm3": 4.7e+20, "distance_to_the_next_conduction_band_of_its_spin_eV": 0.55, "hole_mass_mₑ": 3.9, "hole_masses_by_direction_mₑ": {"along b": 1.6, "along a": 7.3, "normal to the ab plane": "over 50"}, "hole_density_of_states_mass_mₑ": 4.4, "effective_density_of_valence_states_at_300_K_per_cm3": 2.3e+20, "distance_to_the_next_valence_band_of_its_spin_eV": 0.42}, "structure": {"cell": {"a": 6.373, "b": 10.706, "c": 6.779, "beta": 100.76}, "sites": [["Ag", "2a", 0, 0, 0], ["Ce", "2c", 0, 0, 0.5], ["Cl", "4i", 0.3534, 0, 0.7481], ["Cl", "8j", 0.1379, 0.1624, 0.2497]], "relaxed_in": "r²SCAN+rVV10", "starting_structure": "a calculated one from the Alexandria database"}, "ground_state": {"method": "r²SCAN+rVV10", "program": "dft", "energy_above_hull_meV_per_atom": 85, "magnetic_order": "antiferromagnetic"}, "notes_on_the_results": {"notes": ["Holes: 1.62 mₑ along b, 7.33 along a and 76 normal to the ab plane, with a harmonic mean of 3.90. Their density-of-states mass, with all bands and valleys, is 4.44 mₑ. At the edge's own wavevector, the next band of its spin lies 0.50 eV lower. Among the states within 0.1 eV of the edge, that vertical distance falls to about 0.42 eV.", "The gap of these bands, 0.45 eV, is well under HSE06's, 1.41, so their edges may be other states than the real ones, or have other shapes.", "The conduction band may be cerium's 4f, which r²SCAN misplaces.", "The magnetic cell is twice as large as the crystal's primitive cell. That folds the bands, so the next band can be the same one, brought from another wavevector."], "on_the_method": {"known_error": "We have no test on magnets or on bands as narrow as its electrons' and holes', whose masses depend strongly on the functional, and whose real carriers often hop as small polarons."}}, "run_times": {"this_property": ["r²SCAN+rVV10 single point with band energies, 6 runs (16 atoms, 96 k-points, spin-polarised): from 24 s (bands at 44 k-points) to 2.3 min (bands at 320 k-points) on 16 vCPUs (Intel Xeon), summing to 6.3 min.", "BoltzTraP2, band interpolation and Boltzmann transport (16 atoms, 6 bands, 463 irreducible k-points): 6 s on 4 vCPUs (AMD EPYC).", "Together these used 1.7 vCPU-hours."]}}